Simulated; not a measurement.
{"formula": "PtTe2", "space_group": "P6_3mc", "property": "orbital make-up of the electronic states", "method": {"name": "r²SCAN+rVV10, with Löwdin's projections of the states", "program": "our DFT code", "known_error": "In our tests on 61 crystals, our DFT code and VASP agreed within 0.05 eV on a centre and 1 point on a share nine times in ten, but another choice of orbitals often changes a share by 10 to 60% of itself, and typically moves a centre by 0.1 eV, or by 0.3 for an early metal's d and 0.7 for a metal's p."}, "notes": ["Our DFT code projects the states on free atoms' orbitals, made orthogonal by Löwdin's method, and our own script averages over energy, so counts and shares are approximate.", "A shell's centre is the mean energy of the middle 80% of its filled states, over all its element's atoms, and its marks are the means around their 10% and 90% points. Its count includes its share of the bonds, so a formally empty shell has one too.", "Energies are from the Fermi level, and states are counted down to −12 eV, or −17 for Te 5s and Te 5p. A shell may have gaps between its marks, so its centre is a mean and needn't be a level. Weight in a distant band can pull a mark far out, and the centre too.", "Densities of states are of both spins, and are converged to about 5%, except beside narrow peaks and in dips. Those at the Fermi level are averaged over about 0.1 eV, so beside a steep edge they take in its tail.", "The rest of the states lies in shells that aren't named, such as most elements' outer s, or in no orbital, as between the atoms. Most metals' empty p shells aren't projected on, so their neighbours' counts and shares take in part of that weight.", "These states are calculated without spin–orbit coupling, which would split Pt 5d and Te 5p."], "values": {"filled_shells": {"Pt 5d": {"electrons_per_atom": 8.7, "centre_eV": -4.47, "lower_mark_eV": -6.0, "upper_mark_eV": -2.6}, "Te 5s": {"electrons_per_atom": 1.9, "centre_eV": -12.07, "lower_mark_eV": -13.3, "upper_mark_eV": -7.1}, "Te 5p": {"electrons_per_atom": 4.1, "centre_eV": -3.83, "lower_mark_eV": -6.5, "upper_mark_eV": -1.2}}, "states_at_the_fermi_level_per_eV_per_atom": 0.31, "mean_states_per_eV_per_atom_in_ranges_from_the_fermi_level": {"−1.5 to 0 eV": 0.3, "−0.3 to 0 eV": 0.16, "0 to 0.3 eV": 0.5, "0 to 1.5 eV": 0.69}, "shares_at_the_fermi_level_percent": {"Te 5p": 65, "Pt 5d": 26, "Te 5s": 4, "the rest": 5}, "states_at_the_fermi_level_per_eV_per_atom_of_its_element": {"Pt 5d": 0.24, "Te 5s": 0.02, "Te 5p": 0.3}}, "structure": {"cell": {"a": 3.996, "c": 11.446}, "sites": [["Pt", "2b", "1/3", "2/3", 0], ["Te", "2a", 0, 0, 0.1216], ["Te", "2b", "1/3", "2/3", 0.3792]], "relaxed_in": "r²SCAN+rVV10", "starting_structure": "a calculated one from the Open Quantum Materials Database"}, "ground_state": {"method": "r²SCAN+rVV10", "program": "our DFT code", "energy_above_hull_meV_per_atom": 13, "magnetic_order": "none"}, "notes_on_the_results": {"notes": ["Within 1.5 eV of the Fermi level the density of states, per eV and atom and averaged over about 0.1 eV, is highest (1.12) at the upper end of that range. Within 1.5 eV of the Fermi level it is lowest (0.11) at −0.25 eV.", "The remaining notes are on the crystal's structure and ground state.", "The crystal lies 13 meV per atom above another structure of this formula, a measured one (COD 1537197) in space group P-3m1."]}, "run_times": {"this_property": ["Our DFT code, r²SCAN+rVV10 single point with density of states (6 atoms, 300 k-points, 2,166-point k-mesh for the density of states): 20 s on 16 vCPUs (AMD EPYC)."]}}